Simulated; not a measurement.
{"molecule": "Cu(acac)(C2H4)", "what": "The cross section and rate for the ionisation of (acetylacetonato)(ethylene)copper by electrons, with its polarisability, in the gas", "formula": "C7H11CuO2", "ligands": {"acac": "acetylacetonato", "C2H4": "ethylene"}, "about": "Each species is calculated as one molecule in vacuum, in its lowest form found. Molecules are chosen to fill series, and some have never been made.", "series": ["The ions of M(acac)(C2H4), in the gas", "The ions of Cu(C2H4)X, in the gas", "The ions of Cu(acac)L (L neutral), in the gas"], "method": {"structure": "The lowest form found of the neutral, a singlet, from starts that the learned potential OrbMol-v2 proposed. It was relaxed in ωB97X-D3(BJ), in PySCF.", "cross_section": "The binary-encounter-Bethe (BEB) model of Kim and Rudd (Phys. Rev. A 50, 3954), a formula with no fitted constant, on the binding and kinetic energies of Hartree–Fock orbitals from PySCF 2.15.1. Those are in def2-TZVP. The level with the largest share (98%) of the orbital that ωB97X-D3(BJ)'s ion lacks is moved to ωB97M-V's vertical ionisation energy, as is any that lies above that, and the others keep Hartree–Fock's energies, which are often too deep. The rates depend strongly on those levels, so they're rougher than the peak. It's the total over all the ions that a collision gives, but leaves out excitation followed by autoionisation. Orbitals of like energies are listed together. Atoms beyond Ne have that basis uncontracted, and SBKJC core potentials, after Huo and Kim (Chem. Phys. Lett. 319, 576). Ionisation from those cores is left out.", "on_G₀W₀'s_levels": "The same sum, on ωB97X-D3(BJ)'s orbitals in that basis, with their binding energies from PySCF's G₀W₀ (density-fitted, by analytic continuation), and with no level moved. Each estimates a band of the photoelectron spectrum, without spin–orbit coupling, though beyond about 20 eV a real band often breaks up into satellites. Levels that DFT puts deeper than 40 eV only keep DFT's energies, and are marked so. A level's make-up is Löwdin's, in the free atoms' orbitals.", "dipole_and_polarisability": "ωB97M-V without its VV10 term, in PySCF, with all electrons in x2c-TZVPPall and diffuse functions. The polarisability is the electronic part alone, from the dipole in small static fields."}, "checks_against_measurements": ["On 1 measured peak cross section of a transition metal's compound, BEB on Hartree–Fock's levels is off by 0.30 Å² (2.0%), but that is too few to judge. BEB on G₀W₀'s levels is off by 9.7%.", "The rates, and the cross sections away from the peak, aren't checked.", "On 23 measured first photoelectron bands of transition metals' compounds (mostly closed shells), G₀W₀ is off by a mean of 0.25 eV (2.6%) and at most 0.7 eV, which passes the limit of 5% that was set beforehand. Their deeper levels aren't checked.", "On 16 measured polarisabilities (of hydrides, halides, three metallocenes and OsO4), ωB97M-V is off by a mean of 0.31 Å³ (3.6%), which passes the limit of 6% that was set beforehand, as do its trends. It had no case like this one, so this counts as unchecked."], "doubts": ["Some of these results are doubtful; see the notes after them."], "vertical_ionisation_energy_eV": {"ωB97M-V": 8.09, "PBE0-D3(BJ)": 7.97, "r²SCAN-D4": 7.79, "B2GP-PLYP-D3(BJ)": 8.24}, "Hartree–Fock_orbitals_[binding_eV,kinetic_eV,electrons]": [[8.5, 39.4, 2, "moved to the ionisation energy"], [9.8, 123.6, 2], [11.1, 78.9, 2], [12.0, 80.6, 2], [12.5, 135.1, 4], [13.1, 164.8, 2], [13.2, 222.1, 2], [13.9, 119.1, 2], [13.9, 166.3, 2], [14.2, 120.6, 2], [14.5, 42.2, 2], [14.7, 81.7, 2], [14.9, 41.5, 2], [15.0, 53.9, 2], [15.7, 36.3, 2], [15.8, 48.5, 2], [16.2, 34.2, 2], [16.8, 49.8, 2], [17.6, 43.5, 2], [18.0, 55.9, 2], [18.1, 32.3, 2], [19.4, 56.0, 2], [21.4, 47.0, 2], [22.3, 35.7, 2], [25.5, 37.7, 2], [27.1, 39.8, 2], [28.6, 42.1, 4], [36.7, 70.0, 4], [92.1, 137.5, 6], [140.8, 72.2, 2], [306.2, 435.9, 14], [558.4, 794.4, 4]], "BEB_cross_section_Å²": {"10 eV": 0.38, "12 eV": 0.909, "15 eV": 2.14, "20 eV": 5.67, "30 eV": 11.8, "50 eV": 18.0, "70 eV": 20.1, "100 eV": 20.5, "200 eV": 17.8, "500 eV": 11.3, "1000 eV": 7.11}, "its_peak": {"eV": 93, "Å²": 20.6}, "BEB_rate_coefficient_for_Maxwellian_electrons_m³_per_s": {"kT = 2 eV": {"value": 5.3e-16, "with_the_methods'_highest_and_lowest_ionisation_energies": [4.9e-16, 6.1e-16]}, "kT = 3 eV": {"value": 3.6e-15, "with_the_methods'_highest_and_lowest_ionisation_energies": [3.4e-15, 3.9e-15]}, "kT = 5 eV": {"value": 2.2e-14, "with_the_methods'_highest_and_lowest_ionisation_energies": [2.2e-14, 2.3e-14]}, "kT = 10 eV": {"value": 1.2e-13, "with_the_methods'_highest_and_lowest_ionisation_energies": [1.2e-13, 1.2e-13]}}, "on_G₀W₀'s_levels": {"G₀W₀_levels_[binding_eV,kinetic_eV,electrons,make-up]": [[8.2, 49.8, 2, "58% C 2p, 36% O 2p"], [8.3, 119.3, 2, "48% O 2p, 26% Cu 3d"], [9.2, 192.1, 2, "63% Cu 3d"], [9.7, 222.4, 4, "78% Cu 3d"], [9.9, 240.7, 2, "89% Cu 3d"], [10.5, 95.8, 2, "45% O 2p, 27% C 2p"], [10.5, 148.0, 2, "49% Cu 3d, 27% C 2p"], [11.9, 90.0, 2, "59% C 2p, 26% Cu 3d"], [12.1, 67.3, 2, "48% O 2p, 26% C 2p"], [12.8, 48.2, 2, "41% C 2p, 32% O 2p"], [13.5, 41.4, 6, "51% C 2p, 32% H 1s"], [14.1, 33.1, 2, "53% C 2p, 33% H 1s"], [14.2, 47.5, 2, "49% C 2p, 38% O 2p"], [14.7, 31.4, 2, "57% C 2p, 24% H 1s"], [15.0, 34.6, 2, "62% C 2p"], [15.1, 39.4, 2, "64% C 2p, 22% H 1s"], [15.8, 38.2, 2, "56% C 2p"], [16.0, 55.5, 2, "41% O 2p, 38% C 2p"], [16.5, 28.7, 2, "65% C 2p, 27% H 1s"], [17.2, 54.5, 2, "42% O 2p"], [18.9, 47.4, 2, "41% C 2p, 27% C 2s"], [19.9, 36.3, 2, "36% C 2s, 35% H 1s"], [22.2, 38.7, 2, "44% C 2s, 30% C 2p"], [23.6, 40.9, 2, "48% C 2s, 22% H 1s"], [24.3, 45.2, 2, "54% C 2s, 22% C 2p"], [24.9, 40.6, 2, "64% C 2s, 20% H 1s"], [31.0, 70.6, 4, "57% O 2s"], [79.2, 137.3, 6, "100% Cu 3p", "DFT's"], [123.0, 72.0, 2, "99% Cu 3s", "DFT's"], [280.2, 435.5, 14, "99% C 1s", "DFT's"], [522.4, 793.8, 4, "100% O 1s", "DFT's"]], "BEB_cross_section_Å²": {"10 eV": 0.457, "12 eV": 1.33, "15 eV": 3.36, "20 eV": 8.24, "30 eV": 15.8, "50 eV": 22.7, "70 eV": 24.7, "100 eV": 24.9, "200 eV": 21.1, "500 eV": 13.3, "1000 eV": 8.31}, "its_peak": {"eV": 86, "Å²": 25.0}, "BEB_rate_coefficient_for_Maxwellian_electrons_m³_per_s": {"kT = 2 eV": 7.4e-16, "kT = 3 eV": 5.2e-15, "kT = 5 eV": 3.1e-14, "kT = 10 eV": 1.6e-13}, "agreement": "Its first level, at 8.24 eV, is 2% above ωB97M-V's vertical ionisation energy. Its peak is 22% above that on Hartree–Fock's levels, and its rate at kT = 3 eV is 44% above theirs."}, "in_ωB97M-V": {"dipole_moment_D": 0.25, "mean_polarisability_Å³": 18.0}, "atoms_in_ωB97X-D3(BJ)_Å": "Cu 0.000 0.000 0.000; C 0.535 -1.778 3.779; C 0.834 -1.049 2.487; O -0.158 -0.911 1.706; C 2.148 -0.591 2.254; C 2.595 0.102 1.111; C 4.048 0.519 1.033; O 1.890 0.427 0.106; H 1.417 -1.879 4.426; H 0.139 -2.778 3.540; H -0.256 -1.236 4.319; H 2.886 -0.792 3.031; H 4.100 1.612 0.913; H 4.625 0.221 1.919; H 4.500 0.071 0.135; C -1.760 0.037 -0.956; C -0.792 0.677 -1.711; H -2.034 -1.006 -1.151; H -2.450 0.603 -0.321; H -0.273 0.158 -2.524; H -0.690 1.767 -1.695", "notes_on_the_results": {"doubts": ["In r²SCAN-D4, Cu(acac)(C2H4)⁺ at the neutral's structure slid away from the electronic state that it started in."]}, "run_times": ["ωB97X-D3(BJ) relaxations of a neutral species, with its vibrations, and its single points in four functionals and with spin–orbit coupling, and its ions at that structure, its Hartree–Fock orbitals and its dipole in small fields, in PySCF (21 atoms): 2,217 s on 8 vCPUs (AMD EPYC).", "ωB97X-D3(BJ) single points of a neutral and its cation, with the neutral's Hartree–Fock orbitals and G0W0 levels, in PySCF (21 atoms): 234 s on 8 vCPUs (Intel Xeon)."]}